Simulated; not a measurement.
{"formula": "La3Ni3Ge2", "space_group": "Cmcm", "property": "plasma frequency and Fermi velocity", "method": {"name": "r²SCAN", "program": "The DFT code and BoltzTraP2 26.3.1", "known_error": "In our tests on 28 metals, its plasma frequencies missed the measured ones by 13% in the median and were mostly too high, most of all in the magnets Fe and FeSn, at 1.7 and 2.6 times the measured."}, "notes": ["BoltzTraP2 interpolated the bands from 321 irreducible k-points. The sums over the Fermi surface are at 300 K, without spin–orbit coupling. The plasma frequency is Drude's, unscreened. All electrons are taken to have one mean free path λ, which isn't calculated. Correlations that make electrons heavier are left out."], "structure": {"cell": {"a": 4.235, "b": 10.332, "c": 16.224}, "sites": [["La", "4c", 0, 0.0391, 0.25], ["La", "8f", 0, 0.355, 0.078], ["Ni", "4c", 0, 0.7518, 0.25], ["Ni", "8f", 0, 0.0696, 0.0603], ["Ge", "8f", 0, 0.356, 0.6212]], "relaxed_in": "r²SCAN", "starting_structure": "a calculated one from the Alexandria database"}, "values": {"plasma_frequency_eV": 1.95, "rms_fermi_velocity_1e5_m_per_s": 2.36, "resistivity_times_mean_free_path_1e-16_ohm_m2": 33.2, "lowest_plasma_frequency_eV": 1.53, "highest_plasma_frequency_eV": 2.47, "resistivity_times_mean_free_path_along_best_axis_1e-16_ohm_m2": 22.0, "resistivity_times_mean_free_path_along_worst_axis_1e-16_ohm_m2": 48.4}, "ground_state": {"method": "r²SCAN", "program": "dft", "energy_above_hull_meV_per_atom": 89, "magnetic_order": "none"}, "notes_on_the_results": {"notes": ["The plasma frequency is 2.47 eV along a, 1.74 along c and 1.53 along b, with a root mean square of 1.95. On their own k-mesh, these sums have 0.58 states per eV and atom at the Fermi level.", "The resistivity times λ is 22.0 × 10⁻¹⁶ Ω m² along a, 41.2 along c and 48.4 along b, with a harmonic mean of 33.2."]}, "run_times": {"this_property": ["r²SCAN single point with band energies, 5 runs (16 atoms, 160 k-points): from 26 s (bands at 60 k-points) to 86 s (bands at 320 k-points) on 16 vCPUs (Intel Xeon), summing to 4.8 min.", "BoltzTraP2, band interpolation and Boltzmann transport, 3 runs (16 atoms): from 3 s (10 bands, 60 irreducible k-points) to 3 s (11 bands, 321 irreducible k-points) on 4 vCPUs (Intel Xeon), summing to 9 s.", "Together these used 77 vCPU-minutes."]}}